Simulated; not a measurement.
{"formula": "NbAl", "space_group": "P4/mmm", "property": "orbital make-up of the electronic states", "method": {"name": "r²SCAN, with Löwdin's projections of the states", "program": "our DFT code", "known_error": "In our tests on 61 crystals, our DFT code and VASP agreed within 0.05 eV on a centre and 1 point on a share nine times in ten, but another choice of orbitals often changes a share by 10 to 60% of itself, and typically moves a centre by 0.1 eV, or by 0.3 for an early metal's d and 0.7 for a metal's p."}, "notes": ["Our DFT code projects the states on free atoms' orbitals, made orthogonal by Löwdin's method, and our own script averages over energy, so counts and shares are approximate.", "A shell's centre is the mean energy of the middle 80% of its filled states, over all its element's atoms, and its marks are the means around their 10% and 90% points. Its count includes its share of the bonds, so a formally empty shell has one too.", "Energies are from the Fermi level, and states are counted down to −17 eV. A shell may have gaps between its marks, so its centre is a mean and needn't be a level. Weight in a distant band can pull a mark far out, and the centre too.", "Densities of states are of both spins, and are converged to about 5%, except beside narrow peaks and in dips. Those at the Fermi level are averaged over about 0.1 eV, so beside a steep edge they take in its tail.", "The rest of the states lies in shells that aren't named, such as most elements' outer s, or in no orbital, as between the atoms. Most metals' empty p shells aren't projected on, so their neighbours' counts and shares take in part of that weight."], "values": {"filled_shells": {"Nb 4d": {"electrons_per_atom": 4.4, "centre_eV": -2.37, "lower_mark_eV": -5.1, "upper_mark_eV": -0.6}, "Al 3p": {"electrons_per_atom": 2.1, "centre_eV": -3.46, "lower_mark_eV": -6.9, "upper_mark_eV": -1.1}}, "states_at_the_fermi_level_per_eV_per_atom": 0.51, "mean_states_per_eV_per_atom_in_ranges_from_the_fermi_level": {"−1.5 to 0 eV": 0.57, "−0.3 to 0 eV": 0.4, "0 to 0.3 eV": 0.52, "0 to 1.5 eV": 0.66}, "shares_at_the_fermi_level_percent": {"Nb 4d": 78, "Al 3p": 12, "the rest": 9}, "states_at_the_fermi_level_per_eV_per_atom_of_its_element": {"Nb 4d": 0.8, "Al 3p": 0.13}}, "structure": {"cell": {"a": 2.826, "c": 4.182}, "sites": [["Nb", "1a", 0, 0, 0], ["Al", "1d", 0.5, 0.5, 0.5]], "relaxed_in": "r²SCAN", "starting_structure": "a calculated one from the Alexandria database"}, "ground_state": {"method": "r²SCAN", "program": "our DFT code", "energy_above_hull_meV_per_atom": 54, "magnetic_order": "none"}, "notes_on_the_results": {"notes": ["Within 1.5 eV of the Fermi level the density of states, per eV and atom and averaged over about 0.1 eV, is highest (0.88) at the upper end of that range. Within 1.5 eV of the Fermi level it is lowest (0.39) at −0.15 eV."]}, "run_times": {"this_property": ["Our DFT code, r²SCAN single point with density of states (2 atoms, 1,521 k-points, 8,464-point k-mesh for the density of states): 9 s on 4 vCPUs (Intel Xeon)."]}}